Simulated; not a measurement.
{"formula": "Al7BN8", "space_group": "Cm", "property": "a dopant's or impurity's charge states, levels and formation energy", "of": {"defect": "Zn on B's site"}, "series": ["Guests on B's site in Al7BN8 (Cm)", "Zn on B's site in different crystals"], "results": {"r²SCAN": {"method": {"name": "r²SCAN supercell at one k-point, searched from several starting structures in PBEsol, corrected for its size, and set against HSE06's band edges, with the energies of the states that are stable or nearly so from a larger supercell of 240 atoms", "program": "VASP 6.6.1 for the supercells and the alignment of the band edges, and our DFT code for the host's permittivities, gap in HSE06 and competing phases, with our own scripts for the search, the relaxations and the size correction", "known_error": "As it's run here, 23 levels of single acceptors were 0.20 eV from measured ones on average, or 48% of their mean depth, and mostly too deep. It gave no value for 1 more, which may be the harder ones. The tests of the method as it's run here weren't blind: the calculation, and our rules for which values count, were refined after results on those cases had been seen, though nothing was fitted to them. With earlier builds and no larger supercell, a blind test missed our pass mark on 15 acceptors, whose depths were 0.20 eV from measured ones on average (75% of the mean depth), and mostly too large. Localised holes have come out as much as 0.8 eV too deep, which for Zn in Ga₂O₃ was 108% of the measured depth. Formation energies were checked only for 8 interstitial 3d metals in Si, and were 0.43 eV (16%) from measured ones on average, and mostly too low.", "formation_energies": "They are VASP's, all lowered by 0.06 eV, which is our DFT code's difference from it on single points at a charge of −1, each with its own elements. That is because VASP's PAW files here are lighter."}, "values": {"host_band_gap_in_HSE06_eV": 5.08, "stable_charges": [0, -1], "further_charges_may_be_stable": true, "transition_levels": [{"charges": "0/-1", "rests_on": "the carrier's orbital in the distorted cell without it, which avoids self-interaction", "above_valence_band_eV": 0.95, "below_conduction_band_eV": 4.13, "kind": "hole localised at the defect"}], "formation_energy_with_fermi_level_at_valence_band_top_eV": {"0": -0.01, "-1": 0.94, "-2": 6.2, "-3": 11.37}, "formation_energy_with_fermi_level_in_mid_gap_eV": -1.6, "growth_for_these_energies": {"favours_the_defect": "most", "chemical_potentials_from_elements_at_0_K_eV": {"Zn": 0.0, "B": -1.72}, "in_equilibrium_with": ["the phases into which the crystal would decompose, in its place", "N₂ gas at 1000 K and 1 bar", "elemental Zn", "solid BN from the Materials Project"]}, "unpaired_electrons": {"0": 1, "-1": 0}}, "bader_charges": {"method": "Bader's partition of r²SCAN's density in our DFT code, on VASP's structures and spins, in units of e. They are usually much smaller than formal charges.", "by_the_cell's_charge": {"−1": {"guest": 1.1, "atom_that_it_replaces": 2.16, "nearest_neighbours": [{"element": "N", "count": 4, "mean_charge": -2.34, "in_the_perfect_crystal": -2.41}]}}}, "second_code": {"method": "Our DFT code repeated the stable states in r²SCAN as single points on VASP's structures and spins, with its own PAW files and its own energies of the elements. It then searched each for a lower electronic state, with the spin free and the atoms held. The structures, the band edges, any change in a larger supercell and any hydrogen-like estimate are taken from the first calculation, so those aren't checked. For a localised carrier only the closed shell at its structure was repeated, since its energy is taken from that.", "levels_above_valence_band": {"(0/−1)": {"VASP_eV": 0.95, "dft_eV": 0.93, "difference_as_percent_of_the_gap": -0.5}}, "formation_energy_from_the_elements_in_mid_gap": {"VASP_eV": 0.18, "dft_eV": 0.11, "difference_as_percent": -35.2}, "search_by_charge": {"−1": "It found no state more than 0.05 eV lower."}}}, "HSE06": {"method": {"name": "HSE06 supercell at one k-point, with the atoms relaxed from where r²SCAN left them after a search in PBEsol, and also from where the other hybrid did, and corrected for its size, with r²SCAN's changes of energy in a larger supercell of 240 atoms", "program": "Our DFT code, after the semilocal runs in VASP 6.6.1, with our own scripts for the search, the relaxations and the size correction", "known_error": "As it's run here, 22 levels of single acceptors were 0.12 eV from measured ones on average, or 29% of their mean depth. It gave no value for 2 more, which may be the harder ones. The tests of the method as it's run here weren't blind: the calculation, and our rules for which values count, were refined after results on those cases had been seen, though nothing was fitted to them. It usually binds a localised hole less deeply than the study in r²SCAN does."}, "values": {"host_band_gap_eV": 5.04, "stable_charges": [0, -1], "further_charges_may_be_stable": true, "transition_levels": [{"charges": "0/-1", "above_valence_band_eV": 0.55, "below_conduction_band_eV": 4.49}], "capture_of_a_carrier": {"charge_before": 0, "captures": "electron", "zero_phonon_line_eV": 4.49, "relaxation_energy_eV": 0.65, "mean_phonon_energy_meV": 77, "huang_rhys_factor": 8.5, "classical_barrier_to_nonradiative_capture_eV": 5.67, "emission_peak_if_radiative_eV": 3.84, "emission_width_at_300_K_eV": 0.55}}}, "DD-RSH-CAM": {"method": {"name": "DD-RSH-CAM supercell at one k-point, with the atoms relaxed from where r²SCAN left them after a search in PBEsol, and corrected for its size, with r²SCAN's changes of energy in a larger supercell of 240 atoms", "program": "Our DFT code, after the semilocal runs in VASP 6.6.1, with our own scripts for the search, the relaxations and the size correction", "known_error": "As it's run here, 20 levels of single acceptors were 0.53 eV from measured ones on average, or 122% of their mean depth, and mostly too deep. We count that as a miss. It gave no value for 4 more, which may be the harder ones. The tests of the method as it's run here weren't blind: the calculation, and our rules for which values count, were refined after results on those cases had been seen, though nothing was fitted to them. Localised holes have come out over 1 eV too deep, which for Li in MgO is over 150% of the measured depth."}, "values": {"host_band_gap_eV": 5.89, "stable_charges": [1, 0, -1, -3], "further_charges_may_be_stable": true, "transition_levels": [{"charges": "+1/0", "above_valence_band_eV": 0.4, "below_conduction_band_eV": 5.5}, {"charges": "0/-1", "above_valence_band_eV": 1.12, "below_conduction_band_eV": 4.78}, {"charges": "-1/-3", "above_valence_band_eV": 5.66, "below_conduction_band_eV": 0.24}], "capture_of_a_carrier": {"charge_before": 0, "captures": "electron", "zero_phonon_line_eV": 4.78, "relaxation_energy_eV": 0.86, "mean_phonon_energy_meV": 72, "huang_rhys_factor": 11.9, "classical_barrier_to_nonradiative_capture_eV": 4.49, "emission_peak_if_radiative_eV": 3.92, "emission_width_at_300_K_eV": 0.62}}}}, "agreement": "The functionals r²SCAN, HSE06 and DD-RSH-CAM agree that this defect can turn negative (an acceptor level), but not on whether it can also turn positive (a donor level): in r²SCAN and HSE06 it is stable at a charge of 0 and −1; in DD-RSH-CAM at +1, 0, −1 and −3. A level counts here however deep it is, and needn't dope the crystal. In HSE06 a state at a disputed charge isn't counted, so that difference may not be real. Further charges may be stable in each. The one level that can be compared is (0/−1): r²SCAN, HSE06 and DD-RSH-CAM put it 19%, 11% and 19% of the way up their gaps, and differ by 8% of the gap. These results aren't independent: the hybrids start from r²SCAN's structures and spins, or from each other's, and try no other charge, and r²SCAN takes HSE06's band edges.", "formation_energy_from_the_elements_in_mid_gap": {"about": "The guest comes from its element at 0 K, and any atom that it replaces returns to its own, so no compound limits their chemical potentials. The Fermi level is in the middle of HSE06's gap, and each method has its own lowest charge there. The elements have r²SCAN's structures and magnetic orders in each method, but for weak moments and moves worth under 0.05 eV, and any change that r²SCAN found in a larger supercell is added in each. Unless it's noted otherwise, the r²SCAN and rev-vdW-DF2 values are VASP's, shifted by our DFT code's difference from it on single points in r²SCAN. The HSE06 value comes from the same code and supercells as its levels, with no dispersion forces. The rev-vdW-DF2 value comes from single points in VASP on r²SCAN's structures and spins, at each charge within 0.5 eV of the lowest in r²SCAN. HSE06's and rev-vdW-DF2's formation energies haven't been checked against measurements.", "r²SCAN": {"program": "VASP, shifted towards our DFT code", "charge": -1, "energy_eV": 0.11}, "HSE06": {"program": "our DFT code", "charge": -1, "energy_eV": 0.08, "by_charge_with_fermi_level_at_valence_band_top_eV": {"0": 2.05, "−1": 2.6}}, "rev-vdW-DF2": {"program": "VASP, shifted towards our DFT code", "charge": -1, "energy_eV": 0.45}, "agreement": {"on_the_sign": "too near zero to tell", "spread_eV": 0.37, "spread_as_percent_of_the_mean_size": 173}}, "explaining_quantities": {"about": "These are for the first supercell, and the charges that came out stable, except those whose energy is only an estimate. Each functional relaxes from the last one's structure, and stops once it's predicted to gain under 8 meV more (16 in r²SCAN, after its first step), so distances may be a few hundredths of an Å off its own minimum, or still the last one's. One k-point can split bonds that should be equal, by as much as 6% for a soft centre in a narrow gap, and so a splitting of that size doesn't show a real distortion. A guest's move off its site may be false too. Orbitals are Kohn–Sham ones at the supercell's one k-point, which misses the band edges, and count from that functional's own valence-band top with no correction for the cell's charge, so they aren't transition levels. The nearest atoms needn't all be bonded.", "host_band_edges_on_r²SCAN's_structure_with_the_mean_potentials_aligned": {"r²SCAN": {"valence_band_top_eV": 0.0, "conduction_band_bottom_eV": 4.35}, "HSE06": {"valence_band_top_eV": -0.65, "conduction_band_bottom_eV": 4.43}}, "host_static_permittivity_in_r²SCAN_principal_values": [8.9, 9.5, 9.6], "r²SCAN": {"moments_and_shares": "within VASP's atomic spheres", "nearest_atoms_of_the_replaced_atom_Å": {"N": [1.63, 1.68, 1.71, 1.71]}, "by_charge": {"0": {"nearest_atoms_Å": {"N": [2.0, 2.01, 2.01, 2.11]}, "guest_off_its_site_Å": 0.14, "largest_move_of_a_host_atom_Å": 0.35, "percent_of_the_trapped_carrier_on_the_guest": 17}, "-1": {"nearest_atoms_Å": {"N": [2.02, 2.04, 2.05, 2.05]}, "guest_off_its_site_Å": 0.05, "largest_move_of_a_host_atom_Å": 0.37, "the_cell's_moment_μB": 0, "highest_filled_orbital": {"eV": 0.21, "percent_on_the_guest": 15}, "lowest_empty_orbital": {"eV": 5.12, "percent_on_the_guest": 1}}}}, "HSE06": {"moments_and_shares": "Hirshfeld's and Voronoi's, in our DFT code", "nearest_atoms_of_the_replaced_atom_Å": {"N": [1.63, 1.68, 1.71, 1.71]}, "by_charge": {"0": {"nearest_atoms_Å": {"N": [2.0, 2.01, 2.01, 2.17]}, "guest_off_its_site_Å": 0.17, "largest_move_of_a_host_atom_Å": 0.38, "the_cell's_moment_μB": 1, "moment_on_the_guest_μB": 0.07, "highest_filled_orbital": {"eV": -0.17, "percent_on_the_guest": 2}, "lowest_empty_orbital": {"eV": 0.98, "percent_on_the_guest": 8}}, "-1": {"nearest_atoms_Å": {"N": [2.03, 2.05, 2.06, 2.06]}, "guest_off_its_site_Å": 0.06, "largest_move_of_a_host_atom_Å": 0.38, "the_cell's_moment_μB": 0, "highest_filled_orbital": {"eV": 0.13, "percent_on_the_guest": 7}, "lowest_empty_orbital": {"eV": 5.81, "percent_on_the_guest": 0}}}}, "DD-RSH-CAM": {"moments_and_shares": "Hirshfeld's and Voronoi's, in our DFT code", "nearest_atoms_of_the_replaced_atom_Å": {"N": [1.63, 1.68, 1.71, 1.71]}, "by_charge": {"+1": {"nearest_atoms_Å": {"N": [1.95, 1.95, 2.24, 2.25]}, "guest_off_its_site_Å": 0.29, "largest_move_of_a_host_atom_Å": 0.44, "the_cell's_moment_μB": 2, "moment_on_the_guest_μB": 0.09, "highest_filled_orbital": {"eV": -0.26, "percent_on_the_guest": 0}, "lowest_empty_orbital": {"eV": 1.5, "percent_on_the_guest": 9}}, "0": {"nearest_atoms_Å": {"N": [2.0, 2.01, 2.01, 2.32]}, "guest_off_its_site_Å": 0.26, "largest_move_of_a_host_atom_Å": 0.44, "the_cell's_moment_μB": 1, "moment_on_the_guest_μB": 0.04, "highest_filled_orbital": {"eV": -0.18, "percent_on_the_guest": 1}, "lowest_empty_orbital": {"eV": 2.27, "percent_on_the_guest": 7}}, "-1": {"nearest_atoms_Å": {"N": [2.05, 2.06, 2.07, 2.07]}, "guest_off_its_site_Å": 0.06, "largest_move_of_a_host_atom_Å": 0.39, "the_cell's_moment_μB": 0, "highest_filled_orbital": {"eV": 0.09, "percent_on_the_guest": 5}, "lowest_empty_orbital": {"eV": 6.73, "percent_on_the_guest": 1}}, "-3": {"nearest_atoms_Å": {"N": [2.05, 2.05, 2.06, 2.08]}, "guest_off_its_site_Å": 0.05, "largest_move_of_a_host_atom_Å": 0.39, "the_cell's_moment_μB": 0, "highest_filled_orbital": {"eV": 3.31, "percent_on_the_guest": 0}, "lowest_empty_orbital": {"eV": 6.68, "percent_on_the_guest": 0}}}}}, "structure": {"host": {"relaxed_in": "r²SCAN", "relaxed_by": "our DFT code", "cell": {"a": 9.766, "b": 6.092, "c": 7.183, "beta": 132.7}, "sites": [["Al", "2a", 0, 0, 0], ["Al", "2a", 0.0951, 0, 0.6771], ["Al", "2a", 0.5158, 0, 0.004], ["Al", "4b", 0.2637, 0.2519, 0.5113], ["Al", "4b", 0.3422, 0.2447, 0.1726], ["B", "2a", 0.5887, 0, 0.6741], ["N", "2a", 0.3234, 0, 0.0039], ["N", "2a", 0.4203, 0, 0.671], ["N", "2a", 0.7938, 0, 0.9766], ["N", "2a", 0.9055, 0, 0.6749], ["N", "4b", 0.0727, 0.2707, 0.5221], ["N", "4b", 0.1504, 0.2458, 0.1743]], "starting_structure": "an ordered model of a disordered alloy, made by putting other elements into a structure from the Materials Project or the Crystallography Open Database and relaxing it with the learned potential PET-OMat"}, "defect_in_r²SCAN": {"supercell_vectors_Å": [[9.766, 0.0, 0.005], [4.883, -9.137, 0.003], [-0.018, 0.0, -10.558]], "the_16_nearest_atoms_from_the_guest_by_charge_Å": {"0": [["N", 0.45, 0.0, 1.95], ["N", 0.53, 1.69, -0.94], ["N", 0.53, -1.69, -0.94], ["N", -2.11, 0.0, 0.01], ["N", 2.88, 0.0, 0.03], ["Al", 2.31, 0.0, 1.81], ["Al", 2.4, 1.56, -0.87], ["Al", 2.4, -1.56, -0.87], ["Al", -0.1, 1.54, -2.68], ["Al", -0.1, -1.55, -2.68], ["Al", -2.51, 0.0, 1.83], ["Al", -0.09, 3.12, 0.03], ["Al", -0.09, -3.13, 0.03], ["Al", -2.58, 1.59, -0.87], ["Al", -0.09, 1.58, 2.73], ["Al", -0.1, -1.59, 2.73]], "-1": [["N", -2.02, 0.0, 0.0], ["N", 0.58, 0.0, 1.96], ["N", 0.65, -1.7, -0.95], ["N", 0.65, 1.7, -0.95], ["N", 3.0, 0.0, 0.03], ["Al", 2.41, 0.0, 1.8], ["Al", -2.44, 0.0, 1.78], ["Al", -2.5, -1.55, -0.84], ["Al", -2.5, 1.55, -0.85], ["Al", 2.49, -1.56, -0.87], ["Al", 2.49, 1.56, -0.86], ["Al", -0.01, 1.54, -2.66], ["Al", -0.01, -1.54, -2.66], ["Al", 0.0, -3.11, 0.02], ["Al", 0.0, 3.11, 0.02], ["Al", 0.0, -1.57, 2.72]]}}}, "notes": {"on all the methods": ["Charges from +1 to −3 were calculated, in a supercell of 96 atoms whose images lie 9.8 Å apart. There, at one mean-value k-point, away from Γ, VASP relaxed 53 defect structures with PBEsol, and then, with r²SCAN, the best at each charge that the defect held. A relaxation stops, often at its first step in the second functional, once it is predicted to gain under 4 meV more in the first or 8 meV in the second (16 after its first step), and that gain is counted. One that runs out of steps may have up to 50 meV left. The size correction (after Kumagai and Oba) uses a static permittivity of 8.9 to 9.6 by axis. Of the structures in PBEsol, 28 began from random distortions, at charges of −1, −2 and −3. Where PBEsol left other forms near the best there, the lowest few were relaxed in r²SCAN too. That stage found no clearly lower state that is counted.", "Only the nearest neighbours are listed, so longer bonds may be left out.", "Every value leaves out spin–orbit coupling, which in r²SCAN hardly changes the host's gap.", "The host was relaxed with its symmetry kept. On a coarser k-mesh that both codes took, VASP's gap with the supercell's PAW files differs from our DFT code's in HSE06 by −0.005 eV (−0.1%), and in DD-RSH-CAM by −0.019 eV (−0.3%).", "DD-RSH-CAM's share of exact exchange comes from the electronic permittivity in r²SCAN, and wasn't made self-consistent. Fitted to the screening in the random-phase approximation on r²SCAN's bands, its inverse range is 1.45 Å⁻¹.", "The search can still miss a lower structure. In 91 settled defects of a random sample, twelve further random starting structures at each charge that they held lowered the least energy at some Fermi level by over 0.1 eV in 11, in r²SCAN's first supercell. The median of those falls was 0.4 eV (17% of the gap), and the largest 1.9 eV. Counting unstable charges too, 27 of 424 states fell by over 0.1 eV. This record's values include no such further random structures.", "To scale any error here, 0.1 eV is 2% of this crystal's gap in HSE06. The tests and other runs of ours that the methods' notes cite mostly used earlier builds of the programs."], "on r²SCAN": ["Aligned by the mean electrostatic potential, HSE06's valence-band top lies 0.65 eV below r²SCAN's, and its conduction-band bottom 0.08 eV above r²SCAN's, whose gap is 4.35 eV with the supercell's settings. Unless it is said below, a deep level stays put while those edges move, so its depth changes by that edge's shift.", "With r²SCAN, VASP also relaxed the states that are stable or nearly so in a larger supercell, of 240 atoms whose images lie 14.4 Å apart, and corrected them likewise. That changed their energies by −0.02 eV at 0 with the hole trapped, −0.11 eV at −1, −0.10 eV at −2 and +0.08 eV at −3. The results include those changes, while the structures and the relaxation that follows a capture are the first cell's. Any other charge takes the change of the nearest one that was repeated without a trapped carrier. Counting from the valence-band top, the first cell alone gave (0/−1) at 1.03 eV. A still larger cell might move the formation energy by up to as much again, either way.", "At the level (0/−1) the hole is localised on and around one N (one with 3 Al and 1 Zn neighbours). Its energy is taken from the orbital that it empties, in the distorted cell with that orbital filled, since r²SCAN would spread it out, and moves with the valence-band top from r²SCAN to HSE06. It isn't known whether the defect can turn positive, since no starting structure put a second hole into the first one's distortion.", "At a charge of −1, it has 4 N at 2.02 to 2.05 Å, where B had 4 N at 1.63 to 1.71 Å. At a charge of 0 the defect has the localised hole. 40% of its orbital is on one N, with 17% on one Zn and 6% on another N nearby. The first N's 3 bonds to Al, of 1.83 Å, lengthen by 0.04 Å, and its bond to Zn, of 2.02 Å, lengthens by 0.09 Å.", "These energies put the crystal 135 meV per atom above its competing phases of other formulas, so it is taken as level with them, which narrows the chemical potentials' range or fixes them.", "The following capture's numbers are only for information, and aren't settled, since the carrier is loosely trapped, and in an earlier test in GaN such a one's emission came out 0.8 eV too low, or 23% of its gap. At a charge of 0 the defect can capture an electron from the conduction-band bottom, which frees 4.13 eV. The atoms then move, by 1.0 amu^½ Å in mass-weighted distance, and give 0.53 eV to phonons, so the emission peaks at 3.60 eV. Of that relaxation, 0.22 eV is the correction for the cell's size, mostly for the ions' polarisation beyond it. The motion and its forces are only those within the cell. By the forces that set off that motion, the phonons' mean energy is 82 meV, and so the Huang–Rhys factor is 6.5. That makes the band 0.49 eV wide at half its height in the cold, and 0.51 eV at 300 K. The two states' parabolas cross 6.1 eV up, which is the classical barrier to capture without light. Any error in HSE06's gap passes into these energies.", "N₂ is taken as no richer than at 1000 K and 1 bar, and all else is at 0 K. With the Fermi level less than 4.14 eV below the conduction-band bottom its energy is below zero, so it would form until it had pushed the Fermi level back. No growth is in equilibrium with so unstable a crystal. When neutral it costs about nothing, so it mixes freely with the host.", "The supercell's shape and volume were held, and the strain around this Zn reaches its images, so the formation energies may be too high or too low.", "In GaN, two holes that spread as far over their neighbours as this one still came out about 0.2 eV too deep, or 6% of its gap, in the larger supercell. HSE06 often makes so wide a gap too narrow, by a few tenths of an eV or, in the widest, by over 2 eV, so levels may lie further from one edge or both than is given, and one just inside the true gap may be missed. The edges' error also passes into the formation energies of charged states, and of those with a shallow or localised carrier.", "The chemical potentials rest on energies at 0 K in r²SCAN, by our DFT code, of the elements, the host and any competing phases, each relaxed within its symmetry and searched for lower magnetic states in small cells. Those phases were picked from lists of known and predicted crystals by earlier calculations and learned potentials' estimates, so one may have been missed. Unmeasured cells that seem to be only the host with a little of the guest weren't counted."], "on HSE06": ["Our DFT code then relaxed the perfect cell and seven of the defect's structures in HSE06, on the same lattice. The perfect cell's atoms moved by up to 0.01 Å, which gained 0.01 eV, and the defect's structures were given the same moves beforehand. The valence-band top and the gap of 5.04 eV are HSE06's by our DFT code for the crystal's own cell, whose atoms were relaxed likewise, but on a k-mesh and with its symmetry kept. That narrowed the gap by 0.04 eV.", "At each structure's end our DFT code searched for a lower electronic state, with the net spin free. The atoms were held in that search, so it can miss a state that is lower only once they have moved. For the states that count it found none more than 0.03 eV lower.", "At a charge of +1 the defect was also relaxed from the structure and spin that it has in DD-RSH-CAM, which gave the state that counts, whose gain on relaxing is from there.", "With r²SCAN, VASP also relaxed the states that are stable or nearly so in a larger supercell, of 240 atoms whose images lie 14.4 Å apart, and corrected them likewise. That changed their energies by −0.02 eV at 0, −0.11 eV at −1, −0.10 eV at −2 and +0.08 eV at −3. HSE06 wasn't run in that cell, and its energies at those charges are given the same changes. Any other charge takes the change of the nearest one that was repeated without a trapped carrier. Where its own hole is spread and not trapped, that state takes the change of the one without it.", "As the Fermi level rises through the gap, the defect's charge goes from 0 to −1. (0/−1) lies 0.55 eV above the valence-band top and 4.49 eV below the conduction-band bottom. No positive state was found to be stable in the gap (but no starting structure put a second hole into the first one's distortion).", "Counting from the valence-band top, the study from r²SCAN's energies, in HSE06's gap of 5.08 eV on r²SCAN's structure, has (0/−1) at 0.95 eV. That study's energy at a charge of 0 isn't plain r²SCAN's, whose self-interaction tends to spread a carrier. The trapped hole's energy is taken from its orbital, as calculated in the same structure without that carrier.", "At a charge of −1, it has 4 N at 2.03 to 2.06 Å, where B had 4 N at 1.63 to 1.71 Å. At a charge of 0, with one unpaired electron and 48% of the atoms' spin on one N, it has 4 N at 2.00 to 2.17 Å, where B had 4 N at 1.63 to 1.71 Å.", "The defect's own relaxation in HSE06 gained 0.05 eV at +1, 0.06 eV at 0, 0.01 eV at −1, 0.02 eV at −2 and 0.02 eV at −3. With self-interaction taken out, the study in r²SCAN traps a hole 0.95 eV from the valence-band top, at a charge of 0. Methods can differ by half an eV or more on such a carrier, even on one structure.", "At a charge of 0 the defect can capture an electron from the conduction-band bottom, which frees 4.49 eV. The atoms then move, by 1.2 amu^½ Å in mass-weighted distance, and give 0.65 eV to phonons, so the emission peaks at 3.84 eV. Of that relaxation, 0.23 eV is the correction for the cell's size, mostly for the ions' polarisation beyond it. The motion and its forces are only those within the cell. By the forces that set off that motion, the phonons' mean energy is 77 meV, and so the Huang–Rhys factor is 8.5. That makes the band 0.53 eV wide at half its height in the cold, and 0.55 eV at 300 K. The two states' parabolas cross 5.7 eV up, which is the classical barrier to capture without light. Any error in HSE06's gap passes into these energies. Stiff modes rule the phonons' mean energy, so the Huang–Rhys factor is a lower bound. This hybrid's light, as it's calculated here, wasn't checked against measurement.", "These further numbers aren't settled. Another state at a charge of +1 isn't counted, since a carrier is held only weakly or loosely, and a distortion that wasn't calculated might trap it. If it is counted, then by HSE06's own states, at +1, 0, −1, −2 and −3, the uncounted state at a charge of +1 misses being stable by 0.26 eV. The energy of so spread a hole depends on the cell. At its one k-point, the perfect crystal's highest filled level lies 0.14 eV below the valence-band top, and the hole gains up to 0.14 eV by exchange with itself.", "HSE06 often makes so wide a gap too narrow, by a few tenths of an eV or, in the widest, by over 2 eV, so levels may lie further from one edge or both than is given, and one just inside the true gap may be missed.", "The search can miss holes that are trapped on separate anions, and the hybrid was given a further start for them only where its notes say so, on one choice of atoms. So a state with several holes may lie lower than any here, by some tenths of an eV or more, which would move or add levels on the valence band's side."], "on DD-RSH-CAM": ["Our DFT code then relaxed the perfect cell and six of the defect's structures in DD-RSH-CAM, on the same lattice. The perfect cell's atoms hardly moved. The valence-band top and the gap of 5.89 eV are DD-RSH-CAM's by our DFT code for the crystal's own cell, whose atoms were relaxed likewise, but on a k-mesh and with its symmetry kept. That hardly changed the gap. DD-RSH-CAM's share of exact exchange falls from 100% at short range to 23% at long range, which is the inverse of the crystal's electronic permittivity, and is half way between at 0.3 Å.", "At each structure's end our DFT code searched for a lower electronic state, with the net spin free. The atoms were held in that search, so it can miss a state that is lower only once they have moved. At a charge of +1 the state that counts is that search's, with two unpaired electrons, and lies 0.65 eV below the state with no net spin from which the search began, which is part of its gain on relaxing.", "With r²SCAN, VASP also relaxed the states that are stable or nearly so in a larger supercell, of 240 atoms whose images lie 14.4 Å apart, and corrected them likewise. That changed their energies by −0.02 eV at 0, −0.11 eV at −1, −0.10 eV at −2 and +0.08 eV at −3. DD-RSH-CAM wasn't run in that cell, and its energies at those charges are given the same changes. Any other charge takes the change of the nearest one that was repeated without a trapped carrier. Where its own hole is spread and not trapped, that state takes the change of the one without it.", "As the Fermi level rises through the gap, the defect's charge goes from +1 to 0, then −1, then −3. (+1/0) lies 0.40 eV above the valence-band top and 5.50 eV below the conduction-band bottom. (0/−1) lies 1.12 eV above the valence-band top and 4.78 eV below the conduction-band bottom. (−1/−3) lies 5.66 eV above the valence-band top and 0.24 eV below the conduction-band bottom. It takes more than one electron at once, but there the charge −2 lies 0.10 eV higher, so near that a negative U isn't shown.", "Counting from the valence-band top, the study from r²SCAN's energies, in HSE06's gap of 5.1 eV, has (0/−1) at 0.95 eV. That puts (0/−1) 4.13 eV below HSE06's conduction-band bottom. That study's energy at a charge of 0 isn't plain r²SCAN's, whose self-interaction tends to spread a carrier. The trapped hole's energy is taken from its orbital, as calculated in the same structure without that carrier.", "At a charge of −1, it has 4 N at 2.05 to 2.07 Å, where B had 4 N at 1.63 to 1.71 Å. At a charge of 0, with one unpaired electron and 59% of the atoms' spin on one N, it has 4 N at 2.00 to 2.32 Å, where B had 4 N at 1.63 to 1.71 Å, and lies 0.3 Å off the site. At a charge of +1, with two unpaired electrons and 57% of the atoms' spin on two N, it has 4 N at 1.95 to 2.25 Å, where B had 4 N at 1.63 to 1.71 Å, and lies 0.3 Å off the site. At a charge of −3, it has 4 N at 2.05 to 2.08 Å, where B had 4 N at 1.63 to 1.71 Å.", "The defect's own relaxation in DD-RSH-CAM gained 0.74 eV at +1, 0.11 eV at 0, 0.02 eV at −1, 0.03 eV at −2 and 0.03 eV at −3. With self-interaction taken out, the study in r²SCAN traps a hole 0.95 eV from the valence-band top, at a charge of 0. Methods can differ by half an eV or more on such a carrier, even on one structure.", "At a charge of 0 the defect can capture an electron from the conduction-band bottom, which frees 4.78 eV. The atoms then move, by 1.8 amu^½ Å in mass-weighted distance, and give 0.86 eV to phonons, so the emission peaks at 3.92 eV. Of that relaxation, 0.23 eV is the correction for the cell's size, mostly for the ions' polarisation beyond it. The motion and its forces are only those within the cell. By the forces that set off that motion, the phonons' mean energy is 72 meV, and so the Huang–Rhys factor is 12. That makes the band 0.58 eV wide at half its height in the cold, and 0.62 eV at 300 K. The two states' parabolas cross 4.5 eV up, which is the classical barrier to capture without light. Any error in DD-RSH-CAM's gap passes into these energies. Stiff modes rule the phonons' mean energy, so the Huang–Rhys factor is a lower bound. This hybrid's light, as it's calculated here, wasn't checked against measurement.", "That near the conduction-band bottom, and at so high a charge, (−1/−3) may not lie in the gap at all, given the error of the correction for the cell's size.", "No starting structure put a second hole into the first one's distortion, so a state with two may lie lower than any here, which would deepen its level or add one.", "In the study in r²SCAN, the last electron at a charge of −3 is bound hardly more deeply, if at all, than one that traps itself in the perfect crystal, which gains perhaps 0.32 eV with its self-interaction avoided. So it may belong or pass to the host, and that charge may not be stable.", "The search can miss holes that are trapped on separate anions, and the hybrid was given a further start for them only where its notes say so, on one choice of atoms. So a state with several holes may lie lower than any here, by some tenths of an eV or more, which would move or add levels on the valence band's side."]}, "run_times": ["HSE06 single point, with a search for lower states, in our DFT code, 2 runs (96 atoms): 156 to 254 s each on 8 vCPUs (AMD EPYC, Intel Xeon).", "HSE06 relaxation, with a search for lower states, in our DFT code, 8 runs (96 atoms): 151 to 1,403 s each on 8 vCPUs (AMD EPYC, Intel Xeon).", "HSE06 band edges of the host in our DFT code (16 atoms): 18 s on 16 vCPUs (AMD EPYC).", "HSE06 relaxation of the host's own cell in our DFT code (16 atoms): 50 s on 8 vCPUs (AMD EPYC).", "HSE06 band edges of the host in our DFT code (16 atoms): 128 s on 8 vCPUs (Intel Xeon).", "DD-RSH-CAM single point, with a search for lower states, in our DFT code, 2 runs (96 atoms): 166 to 243 s each on 8 vCPUs (AMD EPYC, Intel Xeon).", "DD-RSH-CAM relaxation, with a search for lower states, in our DFT code, 7 runs (96 atoms): 151 to 5,244 s each on 8 vCPUs (AMD EPYC, Intel Xeon).", "DD-RSH-CAM band edges of the host in our DFT code (16 atoms): 27 s on 16 vCPUs (AMD EPYC).", "DD-RSH-CAM relaxation of the host's own cell in our DFT code (16 atoms): 93 s on 8 vCPUs (AMD EPYC).", "DD-RSH-CAM band edges of the host in our DFT code (16 atoms): 83 s on 8 vCPUs (AMD EPYC).", "HSE06 single point of a reference in our DFT code, 2 runs (2 to 12 atoms): 19 to 49 s each on 8 vCPUs (AMD EPYC).", "r²SCAN single point, with a search for lower states, in our DFT code, 3 runs (96 atoms): 30 to 118 s each on 8 vCPUs (AMD EPYC, Intel Xeon).", "r²SCAN single point of a reference in our DFT code, 2 runs (2 to 12 atoms): 3 to 8 s each on 8 vCPUs (AMD EPYC)."]}